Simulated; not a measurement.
{"formula": "ZnSe", "space_group": "P6_3mc", "property": "band gap under pressure", "method": {"name": "r²SCAN, from cells of slightly less and more volume with the shape and atoms relaxed, at 0 K", "program": "dft", "known_error": "In our tests of r²SCAN on nine mostly stiff crystals without moments, the gap's dE/d ln V was on average 1.0 eV from the measured one and its dE/dP 7 meV per GPa, though a soft crystal's error per GPa can be many times that."}, "notes": ["The remaining notes are on the crystal's structure and ground state.", "A crystal with this formula and space group has been made, but this one began from another, predicted structure, and needn't have the same arrangement of atoms.", "The gap in r²SCAN is typically 20 to 30% too narrow, by our tests."], "structure": {"cell": {"a": 4.005, "c": 19.65}, "sites": [["Zn", "2a", 0, 0, 0], ["Zn", "2b", "1/3", "2/3", 0.1669], ["Zn", "2b", "1/3", "2/3", 0.8333], ["Se", "2a", 0, 0, 0.1251], ["Se", "2b", "1/3", "2/3", 0.2917], ["Se", "2b", "1/3", "2/3", 0.9581]], "relaxed_in": "r²SCAN", "starting_structure": "a calculated one from the Alexandria database"}, "values": {"gap_slope_with_pressure_meV_per_GPa": 66.0, "gap_slope_with_log_volume_eV": -4.3, "least_direct_gap_slope_with_log_volume_eV": -4.3, "hydrostatic_bulk_modulus_GPa": 65.1}, "measured": ["Measured on ZnSe (F-43m): bulk modulus 61.8 GPa.", "Measured on ZnSe (F-43m): bulk modulus 59 GPa (polycrystal, 298 K).", "Measured on ZnSe (zincblende, F-43m): bulk modulus 62.4 GPa.", "Measured on ZnSe (zincblende, F-43m): pressure slope of the gap 70 meV/GPa.", "Measured on ZnSe (F-43m): pressure slope of the gap 70 meV/GPa (direct gap E0).", "Measured on ZnSe (F-43m): pressure slope of the gap 71.7 meV/GPa (linear coefficient)."], "ground_state": {"method": "r²SCAN", "program": "dft", "energy_above_hull_meV_per_atom": 0, "band_gap_eV": 1.88, "magnetic_order": "none"}, "notes_on_the_results": {"notes": ["With 2% less and more volume (steps of 0.02 in ln V), and the shape and atoms relaxed, the pressure changes by +1.36 and −1.25 GPa, which is a bulk modulus of 65.1 GPa. Each 1% of volume changes a by 0.34% and c by 0.32%.", "The r²SCAN gap changes by +87 meV when squeezed and by −85 meV when stretched, so dE/d ln V is −4.30 eV and dE/dP is 66.0 meV per GPa.", "The gap stays direct, so the least direct gap has nearly the same slope."]}, "run_times": {"this_property": ["r²SCAN relaxation in a fixed cell, 5 runs (12 atoms, 162 k-points): from 14 s (2 steps) to 24 s (3 steps) on 16 vCPUs (AMD EPYC), summing to 96 s.", "r²SCAN single point with band energies, 3 runs (12 atoms, 72 k-points): from 20 s to 25 s (both of those: bands at 26 k-points) on 4 vCPUs (AMD EPYC), summing to 70 s.", "Together these used 30 vCPU-minutes."]}}